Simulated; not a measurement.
{"material": "amorphous Si₉₅La₅ oxynitride with 79% N", "family": "silicate glasses and oxynitrides", "design": {"base": "Si", "second": "La", "second_percent": 5, "third": null, "third_percent": 0, "fourth": null, "fourth_percent": 0, "nitrogen": 79}, "nominal_atomic_percent": {"La": 2.07, "N": 46.3, "O": 12.31, "Si": 39.32}, "method": "One cell of this glass, which learned potentials quenched from the melt and DFT then relaxed. One cell's values scatter about the glass's. Springs kept the hot anions from pairing. So fast a quench leaves more disorder than a real glass has, and the composition may really crystallise or unmix. VASP then calculated the cells in r²SCAN+rVV10 at one k-point, without spin. A cell counts as relaxed if no force is over 0.15 eV/Å. A learned potential proposes how the ions follow a strain or a field, and directions in which it slides are pinned. That can leave one cell's modulus a fifth too high. The moduli are Voigt's averages, an upper bound. Neighbours are counted within 1.32 times the cation's usual distance to its three nearest anions, and their means are over the cations. The mean bond length averages each kind of bond's median. The formation energy is from the elements' crystals and molecules, whose runs had their own cutoff and k-meshes, with no correction. The electrons' responses are plain r²SCAN's. The spectrum is of independent electrons on a finer mesh, with the empty bands raised by HSE06's shift. Tauc's line is fitted where α is 30,000 to 200,000 per cm, and no gap is given where it ends well below the cells' lowest transitions. The index is at 633 nm, from ε∞ in a finite field, with that spectrum's dispersion.", "check_against_measurements": {"summary": "Against measurements on dense films and bulk glasses of oxides and oxynitrides, this method's mean error, and its root-mean-square error in a change, were: density 1% low and 5% (45 cases); Young's modulus 18% low and 21% (29 cases); index 1% high and 3% (34 cases); dielectric constant κ 3% low and 37% (76 cases); Tauc gap 13% low and 23% (31 cases, and 1 with no value). Over amorphous materials of all sorts, they were 1% high and 2% for 50 bond lengths, and 1% high and 13% for 53 coordination numbers. No formation energy or thermal conductivity was compared.", "properties": {"density": {"bar": "met", "least_change_taken_as_resolved": "12%"}, "Young's modulus": {"bar": "missed, with an error in a change of 21% (23% among films), against a bar of 11% and 64% for predicting no change", "least_change_taken_as_resolved": "26%"}, "refractive index": {"bar": "missed, with an error in a change of 4.1% among films, against a bar of 3.5% and 19% for predicting no change", "least_change_taken_as_resolved": "7%"}, "dielectric constant κ": {"bar": "missed, with an error in a change of 37% (45% among films), against a bar of 15% and 90% for predicting no change", "least_change_taken_as_resolved": "45%"}, "Tauc gap": {"bar": "missed, with an error in a change of 23%, against a bar of 9% and 39% for predicting no change", "least_change_taken_as_resolved": "26%"}, "mean bond length": {"bar": "missed, with an error in a change of 2.7% among films, against a bar of 2% and 22% for predicting no change", "least_change_taken_as_resolved": "4%"}, "mean coordination number": {"bar": "missed, with an error in a change of 13% (15% among films), against a bar of 10% and 69% for predicting no change", "least_change_taken_as_resolved": "17%"}}}, "atoms_in_the_cell": {"La": 2, "N": 46, "O": 12, "Si": 39}, "density_g_per_cm3": 3.192, "youngs_modulus_gpa": 212.161, "mean_coordination": 4.244, "mean_bond_length_angstrom": 1.823, "formation_energy_ev_per_atom": -1.448, "static_dielectric_constant": 8.874, "refractive_index": 1.959, "tauc_gap_ev": 4.874, "bulk_modulus_gpa": 148.576, "shear_modulus_gpa": 84.057, "electronic_dielectric_constant": 3.747, "hse06_gap_between_levels_at_gamma_ev": 4.381, "failures": [], "structure_from_the_learned_potential": {"cubic_cell_side_angstrom": 10.47, "positions_angstrom": {"La": [[4.746, 7.638, 7.404], [8.167, 0.054, 3.768]], "N": [[4.746, 1.718, 8.063], [0.011, 1.039, 5.164], [0.019, 4.377, 0.002], [0.252, 2.695, 8.364], [0.755, 8.002, 1.775], [7.276, 1.495, 1.885], [7.317, 5.549, 9.274], [3.817, 5.283, 7.04], [5.171, 6.566, 5.294], [6.598, 4.378, 6.61], [7.631, 5.374, 4.155], [0.587, 6.606, 4.558], [4.209, 7.576, 1.605], [5.547, 5.649, 0.956], [1.672, 2.597, 1.504], [2.98, 6.154, 3.579], [0.064, 8.696, 6.431], [9.269, 3.585, 5.79], [1.776, 5.574, 8.784], [1.447, 3.599, 4.65], [4.452, 1.907, 0.509], [0.669, 5.136, 2.558], [7.794, 10.398, 9.714], [7.959, 8.057, 7.86], [8.131, 8.291, 4.919], [7.486, 4.296, 1.658], [8.568, 9.364, 1.378], [0.206, 9.712, 0.029], [6.667, 7.958, 10.249], [0.5, 0.367, 2.573], [8.444, 3.227, 8.526], [4.369, 3.402, 5.126], [9.571, 2.64, 3.1], [5.638, 9.972, 1.483], [9.579, 7.037, 9.97], [4.088, 8.998, 3.872], [4.155, 6.818, 9.476], [2.803, 5.168, 0.98], [2.845, 10.226, 1.422], [5.469, 0.803, 5.327], [2.727, 1.067, 4.679], [8.687, 10.311, 6.89], [9.667, 1.764, 0.461], [6.101, 3.491, 9.571], [2.382, 2.831, 7.057], [7.092, 2.834, 4.208]], "O": [[2.269, 1.393, 9.623], [3.904, 9.901, 6.549], [6.108, 9.876, 7.666], [6.698, 7.122, 2.765], [1.374, 9.226, 4.309], [2.723, 7.663, 5.802], [4.858, 1.7, 3.016], [5.047, 4.914, 3.094], [9.9, 5.302, 7.829], [3.491, 3.881, 9.265], [9.11, 7.033, 2.691], [1.173, 0.348, 7.533]], "Si": [[4.713, 2.602, 9.417], [7.027, 4.145, 8.284], [9.675, 3.7, 7.439], [3.963, 5.833, 2.141], [7.864, 2.913, 2.591], [4.185, 9.176, 2.107], [3.138, 5.558, 9.845], [1.316, 4.313, 1.216], [7.671, 4.118, 5.259], [8.816, 8.504, 6.418], [0.116, 5.668, 9.29], [7.014, 9.421, 0.565], [6.649, 4.657, 0.186], [0.208, 6.764, 2.85], [0.143, 1.913, 1.905], [1.581, 5.239, 4.016], [1.173, 7.979, 5.364], [6.526, 5.449, 2.634], [9.714, 2.98, 9.739], [7.923, 7.021, 3.857], [1.249, 0.353, 4.144], [10.374, 10.449, 6.613], [3.84, 7.293, 4.552], [5.106, 0.554, 7.044], [1.626, 1.763, 8.178], [2.795, 2.72, 5.373], [7.929, 7.102, 9.294], [9.89, 8.254, 0.675], [10.312, 2.792, 4.692], [5.625, 1.259, 1.635], [5.213, 7.146, 0.27], [7.655, 9.798, 8.144], [5.464, 2.286, 4.42], [1.222, 9.646, 1.464], [4.011, 10.355, 4.937], [2.821, 1.422, 0.708], [4.962, 4.924, 5.896], [9.208, 0.141, 0.21], [2.707, 4.365, 7.796]]}}, "structure_relaxed_by_dft": {"cubic_cell_side_angstrom": 10.475, "positions_angstrom": {"La": [[4.733, 7.639, 7.425], [8.16, 0.068, 3.785]], "N": [[4.713, 1.694, 8.086], [0.013, 1.046, 5.157], [0.012, 4.377, 0.006], [0.248, 2.686, 8.37], [0.763, 7.999, 1.776], [7.276, 1.507, 1.877], [7.284, 5.561, 9.265], [3.812, 5.281, 7.037], [5.173, 6.574, 5.313], [6.595, 4.369, 6.613], [7.638, 5.389, 4.168], [0.594, 6.613, 4.565], [4.221, 7.587, 1.609], [5.544, 5.657, 0.961], [1.662, 2.603, 1.515], [2.996, 6.165, 3.578], [0.078, 8.713, 6.428], [9.275, 3.584, 5.793], [1.773, 5.545, 8.802], [1.449, 3.6, 4.652], [4.447, 1.929, 0.532], [0.674, 5.138, 2.57], [7.803, 10.4, 9.707], [7.969, 8.062, 7.855], [8.156, 8.32, 4.9], [7.489, 4.31, 1.662], [8.57, 9.365, 1.364], [0.207, 9.702, 0.027], [6.668, 7.96, 10.246], [0.49, 0.357, 2.568], [8.447, 3.237, 8.528], [4.374, 3.395, 5.126], [9.571, 2.637, 3.103], [5.634, 9.986, 1.457], [9.573, 7.038, 9.976], [4.111, 9.015, 3.868], [4.151, 6.818, 9.48], [2.797, 5.173, 0.986], [2.848, 10.242, 1.425], [5.478, 0.803, 5.353], [2.724, 1.064, 4.685], [8.693, 10.319, 6.879], [9.663, 1.759, 0.461], [6.106, 3.483, 9.582], [2.383, 2.835, 7.061], [7.094, 2.841, 4.207]], "O": [[2.257, 1.402, 9.648], [3.899, 9.901, 6.556], [6.104, 9.866, 7.676], [6.706, 7.13, 2.767], [1.378, 9.229, 4.297], [2.735, 7.678, 5.793], [4.876, 1.655, 3.039], [5.055, 4.901, 3.089], [9.902, 5.31, 7.833], [3.513, 3.882, 9.272], [9.124, 7.04, 2.685], [1.172, 0.35, 7.548]], "Si": [[4.718, 2.594, 9.434], [7.023, 4.14, 8.289], [9.68, 3.703, 7.444], [3.972, 5.834, 2.137], [7.868, 2.922, 2.589], [4.186, 9.191, 2.1], [3.136, 5.557, 9.859], [1.309, 4.318, 1.222], [7.676, 4.122, 5.264], [8.833, 8.513, 6.415], [0.116, 5.676, 9.3], [7.016, 9.427, 0.556], [6.645, 4.664, 0.187], [0.216, 6.764, 2.858], [0.134, 1.907, 1.907], [1.596, 5.245, 4.024], [1.183, 7.991, 5.362], [6.536, 5.456, 2.64], [9.715, 2.979, 9.745], [7.937, 7.031, 3.854], [1.249, 0.351, 4.136], [10.388, 10.465, 6.609], [3.86, 7.307, 4.548], [5.099, 0.54, 7.063], [1.634, 1.768, 8.19], [2.796, 2.72, 5.375], [7.928, 7.106, 9.291], [9.89, 8.251, 0.69], [10.323, 2.799, 4.691], [5.628, 1.26, 1.634], [5.21, 7.154, 0.263], [7.658, 9.806, 8.139], [5.474, 2.279, 4.435], [1.228, 9.643, 1.455], [4.013, 10.366, 4.94], [2.815, 1.443, 0.726], [4.958, 4.926, 5.892], [9.22, 0.132, 0.195], [2.715, 4.358, 7.8]]}}, "run_times": ["melt and quench on the learned potential PET-MAD-S 1.6 (with VASP's single points, to correct its pressure), 6 runs (99 to 104 atoms): 6,008 to 6,578 s each on 4 vCPUs (AMD EPYC).", "r²SCAN+rVV10 relaxation in VASP, 6 runs (99 to 104 atoms): 355 to 676 s each on 16 vCPUs (AMD EPYC).", "r²SCAN response to a field in VASP, 4 runs (99 to 104 atoms): 1,118 to 1,531 s each on 16 vCPUs (AMD EPYC).", "r²SCAN+rVV10 force constants in VASP, 4 runs (99 to 104 atoms): 420 to 1,091 s each on 16 vCPUs (AMD EPYC).", "r²SCAN+rVV10 elastic constants in VASP, 6 runs (99 to 104 atoms): 657 to 1,403 s each on 16 vCPUs (AMD EPYC).", "HSE06 levels in VASP, 4 runs (99 to 104 atoms): 90 to 157 s each on 16 vCPUs (AMD EPYC, Intel Xeon).", "r²SCAN optical spectrum in VASP, 4 runs (99 to 104 atoms): 528 to 773 s each on 16 vCPUs (AMD EPYC)."]}